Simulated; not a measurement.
{"conductor": "Al3Ti (D022)", "space_group": "I4/mmm (139)", "shape": "a free-standing (101) film with both faces ending in Al that, as cut, lies 0.87 Å above the next layer, of Al", "atoms_in_the_bare_cut's_repeat": "Al16Ti5", "nominal_thickness_nm_at_r²SCAN's_lattice": 1.83, "series": ["The (101) films of Al3Ti (D022) with both faces ending in Al that, as cut, lies 0.87 Å above the next layer, of Al", "Conductors' bare films of about 1.8 nm in thickness"], "about": "The ballistic conductance counts the channels that are open along the current, with the atoms at rest. It's the most that this perfect periodic structure could pass, with ideal contacts, and isn't a resistivity: a real line conducts far less once it's longer than a mean free path, and roughness can scatter its surface's states most.", "method": "Plane-wave PAW DFT in VASP, in r²SCAN, PBEsol and RPBE, at 450 eV, with the datasets Al and Ti_pv, about 15 Å of vacuum and no dipole correction. The structure is r²SCAN's, and in PBEsol and RPBE it's scaled evenly to that method's own bulk volume, without being relaxed again. The self-consistent run, which gives the work function, has a Gaussian smearing of 0.06 eV, and k-points that span 60 Å or more. In its fixed potential we took the bands and their slopes at 984 k-points in r²SCAN, on a mesh that is 3 times as fine near the Fermi level. Our own script then continued each level linearly across its cell of that mesh, found the chemical potential at 300 K, and averaged the number of open channels over the electrons' energies. The bulk's values are calculated likewise, along the same direction. The nominal thickness is that of a layer that holds the conductor's atoms at the bulk's mean volume for an atom. The excess energy is at 0 K, over as much of the bulk crystal as its atoms make, with the rest as Al metal. That is a lower bound, as the conductor may form a richer compound before it can stand beside that element. 1 fΩ m² is 10⁻¹⁵ Ω m², and one quantum is 77.5 µS.", "structure_found_by": "It's a flat cut through the crystal. It keeps r²SCAN's bulk lattice along its plane, in the shortest repeat. PBEsol relaxed all its atoms, both as cut and from a shaken start with no symmetry. The shaken one ended no lower, to within 7 meV, so r²SCAN then relaxed the other. Longer repeats and other packings weren't searched, so it needn't be the lowest form, and a real film might reconstruct or break up. r²SCAN's relaxation has 0.1 eV of smearing, and k-points that span 40 Å or more. With those it also tried a start with parallel moments and one with mixed signs. No moment of 0.1 μB stayed that lowers the cell by 3 meV, so the final runs start with no spin.", "tests": "Our sums gave free electrons' exact conductance within 1% in one, two and three dimensions, but they can miscount at a node or a small gap, usually upwards, unless the mesh there is very fine. Several metals' bulk conductances are within about 1% of those that a second code, our DFT code, gave by another method, and CoSi's and CuAl2's within 3%. A finer mesh moved most tested bulks' by at most about 1%. In seven films, of Cu, Ru, Mo, NiAl, MoP, CoSi and NbAs, a cutoff of 600 eV, 5 Å more vacuum, denser k-points or a finer mesh for the bands moved r²SCAN's conductance by at most 1.1%, its excess energy by 0.4% and its work function by 0.03 eV (0.7%). ", "lab_check": "The conductance hasn't been checked against measurements. The work functions missed our check, on 24 clean faces of ten elements, in films of 1.5 nm or more, against Derry, Kern and Worth's recommended values (as arXiv:1902.07811 quotes them). On average r²SCAN's were 0.28 eV (5.9%) off, PBEsol's 0.20 eV (4.2%) and RPBE's 0.41 eV (8.7%), mostly too low, where our mark was 5%. Their changes between faces were 38 to 43% off, against a mark of 35%, though about 89% had the right sign.", "results": {"r²SCAN": {"ballistic_conductance_along": {"[010]": {"in_quanta_of_2e2_over_h_per_nm_of_width": 10.1, "per_area_of_the_cross_section_per_fOhm_m2": 0.427, "the_bulk's_per_fOhm_m2": 0.551, "over_the_bulk's": 0.775, "quanta_with_the_chemical_potential_shifted_by_eV": {"-0.2": 11.8, "-0.1": 11.3, "+0.1": 8.98, "+0.2": 8.0}, "conductivity_over_the_bulk's_if_all_states_had_one_lifetime": 0.633}, "[1-1-1]": {"in_quanta_of_2e2_over_h_per_nm_of_width": 9.36, "per_area_of_the_cross_section_per_fOhm_m2": 0.396, "the_bulk's_per_fOhm_m2": 0.516, "over_the_bulk's": 0.768, "quanta_with_the_chemical_potential_shifted_by_eV": {"-0.2": 11.6, "-0.1": 10.8, "+0.1": 8.4, "+0.2": 7.56}, "conductivity_over_the_bulk's_if_all_states_had_one_lifetime": 0.605}}, "density_of_states_at_the_chemical_potential_per_eV_and_atom_of_the_conductor": 0.365, "the_bulk's_density_of_states": 0.395, "work_function_eV": 4.06, "excess_energy_eV_per_atom": 0.175, "excess_energy_per_nominal_surface_J_m2": 1.65}, "PBEsol": {"lengths_scaled_by": 0.999, "ballistic_conductance_along": {"[010]": {"in_quanta_of_2e2_over_h_per_nm_of_width": 10.0, "per_area_of_the_cross_section_per_fOhm_m2": 0.424, "the_bulk's_per_fOhm_m2": 0.55, "over_the_bulk's": 0.772, "quanta_with_the_chemical_potential_shifted_by_eV": {"-0.2": 11.7, "-0.1": 11.0, "+0.1": 8.92, "+0.2": 7.82}, "conductivity_over_the_bulk's_if_all_states_had_one_lifetime": 0.634}, "[1-1-1]": {"in_quanta_of_2e2_over_h_per_nm_of_width": 9.29, "per_area_of_the_cross_section_per_fOhm_m2": 0.393, "the_bulk's_per_fOhm_m2": 0.514, "over_the_bulk's": 0.765, "quanta_with_the_chemical_potential_shifted_by_eV": {"-0.2": 11.7, "-0.1": 10.8, "+0.1": 8.28, "+0.2": 7.07}, "conductivity_over_the_bulk's_if_all_states_had_one_lifetime": 0.605}}, "density_of_states_at_the_chemical_potential_per_eV_and_atom_of_the_conductor": 0.395, "the_bulk's_density_of_states": 0.424, "work_function_eV": 4.05, "excess_energy_eV_per_atom": 0.18, "excess_energy_per_nominal_surface_J_m2": 1.7}, "RPBE": {"lengths_scaled_by": 1.0133, "ballistic_conductance_along": {"[010]": {"in_quanta_of_2e2_over_h_per_nm_of_width": 9.97, "per_area_of_the_cross_section_per_fOhm_m2": 0.416, "the_bulk's_per_fOhm_m2": 0.537, "over_the_bulk's": 0.775, "quanta_with_the_chemical_potential_shifted_by_eV": {"-0.2": 11.9, "-0.1": 11.0, "+0.1": 8.72, "+0.2": 7.63}, "conductivity_over_the_bulk's_if_all_states_had_one_lifetime": 0.628}, "[1-1-1]": {"in_quanta_of_2e2_over_h_per_nm_of_width": 9.28, "per_area_of_the_cross_section_per_fOhm_m2": 0.387, "the_bulk's_per_fOhm_m2": 0.503, "over_the_bulk's": 0.77, "quanta_with_the_chemical_potential_shifted_by_eV": {"-0.2": 11.7, "-0.1": 10.8, "+0.1": 8.18, "+0.2": 6.93}, "conductivity_over_the_bulk's_if_all_states_had_one_lifetime": 0.605}}, "density_of_states_at_the_chemical_potential_per_eV_and_atom_of_the_conductor": 0.414, "the_bulk's_density_of_states": 0.438, "work_function_eV": 3.96, "excess_energy_eV_per_atom": 0.155, "excess_energy_per_nominal_surface_J_m2": 1.42}}, "agreement_on_the_conductance_per_area": {"[010]": {"range_across_methods_as_percent_of_their_mean": 3, "it_is": "below the bulk's in every method"}, "[1-1-1]": {"range_across_methods_as_percent_of_their_mean": 2, "it_is": "below the bulk's in every method"}}, "inside_the_film": {"about": "In r²SCAN. The shares of the conductance along [010] weigh each state by its projections on the atoms' spheres, which favour d orbitals.", "layers": 21, "spacings_of_the_top_layers_in_the_bulk_and_here_A": [[0.872, 0.718], [0.872, 0.838], [0.872, 0.953]], "percent_of_the_conductance_by_layer_from_the_top": [["Al", 1.8], ["Al", 0.8], ["Ti", 18.2], ["Al", 1.0], ["Al", 0.9], ["Al", 0.7], ["Ti", 16.0], ["Al", 0.9], ["Al", 0.9], ["Al", 0.8], ["Ti", 16.0], ["Al", 0.8], ["Al", 0.9], ["Al", 0.9], ["Ti", 16.0], ["Al", 0.7], ["Al", 0.9], ["Al", 1.0], ["Ti", 18.2], ["Al", 0.8], ["Al", 1.8]]}, "structure_in_r²SCAN": {"repeat_A": [[3.8223, 0.0, 0.0], [1.9112, 4.6853, 0.0]], "currents'_directions": {"[010]": [1.0, 0.0, 0.0], "[1-1-1]": [0.378, 0.926, 0.0]}, "atoms_A": [["Al", 1.911, 7.403, 7.633], ["Al", 1.911, 4.375, 8.351], ["Ti", 3.822, 6.235, 9.189], ["Al", 1.911, 8.203, 10.141], ["Al", 1.911, 5.476, 10.97], ["Al", 3.822, 7.4, 11.849], ["Ti", 3.822, 4.675, 12.715], ["Al", 1.911, 6.626, 13.593], ["Al", 1.911, 3.901, 14.46], ["Al", 3.822, 5.849, 15.33], ["Ti", 1.911, 7.804, 16.2], ["Al", 1.911, 5.073, 17.07], ["Al", 3.822, 7.021, 17.94], ["Al", 3.822, 4.295, 18.807], ["Ti", 1.911, 6.247, 19.685], ["Al", 3.822, 8.208, 20.551], ["Al", 3.822, 5.446, 21.43], ["Al", 1.911, 7.405, 22.259], ["Ti", 1.911, 4.687, 23.211], ["Al", 3.822, 6.547, 24.049], ["Al", 0.0, 3.518, 24.767]]}, "run_times": ["r²SCAN relaxation of a bulk crystal, in VASP, 4 runs (1 to 4 atoms): 12 to 144 s each on 16 vCPUs (AMD EPYC).", "r²SCAN bands of a bulk crystal, in VASP (4 atoms): 1,360 s on 32 vCPUs (Intel Xeon).", "PBEsol relaxation of a bulk crystal, in VASP, 4 runs (1 to 4 atoms): 6 to 29 s each on 16 vCPUs (AMD EPYC, Intel Xeon).", "PBEsol bands of a bulk crystal, in VASP (4 atoms): 480 s on 32 vCPUs (AMD EPYC).", "RPBE relaxation of a bulk crystal, in VASP, 4 runs (1 to 4 atoms): 6 to 50 s each on 16 vCPUs (AMD EPYC).", "RPBE bands of a bulk crystal, in VASP (4 atoms): 1,020 s on 32 vCPUs (AMD EPYC).", "PBEsol relaxation of a film, in VASP, 2 runs (21 atoms): 466 to 883 s each on 32 vCPUs (AMD EPYC, Intel Xeon).", "r²SCAN relaxation of a film, in VASP (21 atoms): 687 s on 32 vCPUs (Intel Xeon).", "r²SCAN single point of a film, in VASP, 2 runs (21 atoms): 1,182 to 1,759 s each on 32 vCPUs (AMD EPYC, Intel Xeon).", "r²SCAN bands of a film, in VASP (21 atoms): 8,749 s on 32 vCPUs (AMD EPYC).", "r²SCAN single point of a bulk crystal, in VASP, 2 runs (1 to 4 atoms): 20 to 881 s each on 16 vCPUs (AMD EPYC).", "PBEsol bands of a film, in VASP (21 atoms): 3,067 s on 32 vCPUs (AMD EPYC).", "PBEsol single point of a bulk crystal, in VASP, 2 runs (1 to 4 atoms): 5 to 255 s each on 16 vCPUs (AMD EPYC).", "RPBE bands of a film, in VASP (21 atoms): 4,599 s on 32 vCPUs (AMD EPYC).", "RPBE single point of a bulk crystal, in VASP, 2 runs (1 to 4 atoms): 37 to 217 s each on 16 vCPUs (AMD EPYC)."]}